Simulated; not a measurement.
{"formula": "BaSbO2Cl", "space_group": "Cmcm", "property": "point defect", "of": {"defect": "O vacancy"}, "method": {"name": "r²SCAN supercell at one k-point, searched from several starting structures in PBEsol, corrected for its size, and set against HSE06's band edges", "program": "VASP 6.6.1, with our DFT code for the band edges and the permittivity, and pydefect 0.10.1 for the correction", "known_error": "Seven anion vacancies' levels were 0.6 eV from measured ones on average; formation energies were 0.5 eV off for Schottky and Frenkel pairs, nearly all in halides, and a like calculation of neutral oxygen vacancies was 0.8 eV off."}, "notes": ["Charges from +2 to −2 were calculated, in a supercell of 60 atoms whose images lie 11.1 Å apart. There, at one mean-value k-point, away from Γ, VASP relaxed 13 defect structures with PBEsol, and then, with r²SCAN, the best at each charge that the defect held. A relaxation stops, often at its first step in the second functional, once it is predicted to gain under 4 meV more in the first or 8 meV in the second, and that gain is counted. One that runs out of steps may have up to 50 meV left. The size correction (after Kumagai and Oba) uses a static permittivity of 9.1 to 12.3 by axis.", "The remaining notes are on the crystal's structure and ground state.", "The gap in r²SCAN is typically 20 to 30% too narrow, by our tests."], "caution": "Some of these results are doubtful; see the notes after them.", "values": {"host_band_gap_eV": 3.98, "stable_charges": [2, 0, -1, -2], "further_charges_may_be_stable": true, "transition_levels": [{"charges": "+2/0", "above_valence_band_eV": 1.53, "below_conduction_band_eV": 2.45}, {"charges": "0/-1", "above_valence_band_eV": 3.41, "below_conduction_band_eV": 0.57}, {"charges": "-1/-2", "above_valence_band_eV": 3.86, "below_conduction_band_eV": 0.12}], "formation_energy_with_fermi_level_at_valence_band_top_eV": {"+2": -1.39, "+1": 0.18, "0": 1.67, "-1": 5.08, "-2": 8.95}, "formation_energy_with_fermi_level_in_mid_gap_eV": 1.67, "growth_for_these_energies": {"favours_the_defect": "most", "chemical_potentials_from_elements_at_0_K_eV": {"O": -2.62}, "in_equilibrium_with": ["elemental Sb", "solid Ba₃SbO₃Cl₃ (structure by analogy)"]}, "opposite_growth": {"chemical_potentials_from_elements_at_0_K_eV": {"O": -2.13}, "in_equilibrium_with": ["solid BaCl₂ from the Materials Project", "solid BaSb₂O₆ from the Materials Project"], "adds_to_formation_energy_eV": 0.49}, "unpaired_electrons": {"+2": 0, "0": 0, "-1": 1, "-2": 0}, "capture_of_a_carrier": {"charge_before": 2, "captures": "electron", "zero_phonon_line_eV": 2.41, "relaxation_energy_eV": 1.33, "mean_phonon_energy_meV": 22, "huang_rhys_factor": 59.9, "classical_barrier_to_nonradiative_capture_eV": 0.22, "emission_peak_if_radiative_eV": 1.08, "emission_width_at_300_K_eV": 0.64}}, "structure": {"cell": {"a": 5.88, "b": 12.924, "c": 5.544}, "sites": [["Ba", "4c", 0, 0.1278, 0.25], ["Sb", "4c", 0, 0.4311, 0.25], ["O", "8e", 0.2837, 0, 0], ["Cl", "4c", 0, 0.7518, 0.25]], "relaxed_in": "r²SCAN", "starting_structure": "a measured one from the Crystallography Open Database"}, "ground_state": {"method": "r²SCAN", "program": "our DFT code", "energy_above_hull_meV_per_atom": 0, "magnetic_order": "none"}, "notes_on_the_results": {"notes": ["Aligned by the mean electrostatic potential, HSE06's valence-band top lies 0.44 eV below r²SCAN's, and its conduction-band bottom 0.23 eV above r²SCAN's, whose gap is 3.31 eV with the supercell's settings. These values leave out spin–orbit coupling, which narrows the ground state's gap by 0.02 eV. Unless it is said below, a deep level stays put while those edges move, so its depth changes by that edge's shift.", "The level (+2/0) takes more than one electron at once, but there the charge +1 lies 0.04 eV higher, so near that a negative U isn't shown.", "At a charge of +2, its 2 nearest Sb (at first 2.08 Å away) move about 0.3 Å outwards. At a charge of 0, its 2 nearest Sb (at first 2.08 Å away) move about 0.1 Å inwards. At a charge of −1, with one unpaired electron and 76% of the atoms' spin on two Sb and two O, its 2 nearest Sb (at first 2.08 Å away) move about 0.15 Å inwards. At a charge of −2, its 2 nearest Sb (at first 2.08 Å away) move about 0.25 Å inwards.", "At a charge of +2 the defect can capture an electron from the conduction-band bottom, which frees 2.41 eV. The atoms then move, by 5.5 amu^½ Å in mass-weighted distance, and give 1.33 eV to phonons, so the emission peaks at 1.08 eV. Of that relaxation, 0.32 eV is the correction for the cell's size, mostly for the ions' polarisation beyond it. The motion and its forces are only those within the cell. By the forces that set off that motion, the phonons' mean energy is 22 meV, and so the Huang–Rhys factor is 60. That makes the band 0.40 eV wide at half its height in the cold, and 0.64 eV at 300 K. The two states' parabolas cross 0.22 eV up, which is the classical barrier to capture without light. Any error in HSE06's gap passes into these energies. This capture is at the level (+2/+1), 1.57 eV above the valence-band top and 2.41 eV below the conduction-band bottom. That isn't among the levels above, since the state at a charge of +1 misses being stable by 0.04 eV where it comes nearest. In that state, with one unpaired electron and 64% of the atoms' spin on two Sb and one O, its 2 nearest Sb (at first 2.08 Å away) move about 0.05 Å outwards. Stiff modes rule the phonons' mean energy, so the Huang–Rhys factor is a lower bound. The electron is taken from its band's edge, though by this method it first traps itself in this crystal, by 0.28 eV, which would lower the zero-phonon line by as much. In our tests in GaN, this method's emission peaks were 0.15 to 0.9 eV too low.", "That near the conduction-band bottom, and at so high a charge, (−1/−2) may not lie in the gap at all, given the error of the correction for the cell's size.", "Cl₂ and O₂ are taken as no richer than at 1000 K and 1 bar, and all else is at 0 K. With the Fermi level less than 0.70 eV above the valence-band top its energy is below zero, so it would form until it had pushed the Fermi level back.", "The level (−1/−2) lies inside r²SCAN's own conduction band, and would leave the gap if it moved with that edge to HSE06's. By this method, the last electron at a charge of −2 is bound hardly more deeply, if at all, than one that traps itself in the perfect crystal, which gains 0.28 eV with its self-interaction avoided. So it may belong or pass to the host, and that charge may not be stable. HSE06 often makes so wide a gap too narrow, by a few tenths of an eV or, in the widest, by over 2 eV, so levels may lie further from one edge or both than is given, and one just inside the true gap may be missed. The edges' error also passes into the formation energies of charged states, and of those with a shallow or localised carrier."]}, "run_times": {"this_property": ["Our DFT code, r²SCAN single point (10 atoms, 48 k-points): 7 s on 4 vCPUs (AMD EPYC).", "Our DFT code, HSE06 single point with band energies (10 atoms, 36 k-points, bands at 3 k-points): 43 s on 16 vCPUs (AMD EPYC).", "Our DFT code, r²SCAN single point with band energies (10 atoms, 90 k-points, bands at 4 k-points): 10 s on 4 vCPUs (AMD EPYC).", "Our DFT code, r²SCAN DFPT Γ-point phonons, permittivity and Born charges with their ground state (10 atoms, 48 k-points, further k-points of its own for the field's response): 26 s on 16 vCPUs (AMD EPYC).", "pydefect, finite-size charge corrections, 16 runs: 2 to 4 s each on 4 vCPUs, summing to 40 s.", "Its runs, timed or not, include those on the perfect crystal, and any on an element, but not those behind its hull of competing phases."]}}